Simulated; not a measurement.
{"material": "amorphous Sb₃₈Ge₁₉Ag₁₃Te₃₀", "nominal_atomic_percent": {"Ag": 13.0, "Ge": 19.0, "Sb": 38.0, "Te": 30.0}, "how_its_cells_were_made": "The learned potential PET-MAD-S 1.6 cooled 6 melts of about 100 atoms (starting temperature 1000 to 1100 K) at 7.8 to 8.5 K/ps, under 1 GPa and with its pressure corrected to DFT's, to 45% of their starting temperature, and then to 300 K in a few ps. VASP, in r²SCAN+rVV10 without spin, then relaxed each glass's atoms and volume at 0 K. The melts were cooled under a load, which was chosen to bring six trial glasses near their measured densities. So fast a quench leaves more disorder than a real glass has, and the composition may really crystallise or unmix.", "cells": 6, "density": {"method": "The volume that VASP's r²SCAN+rVV10 gave after the learned potential's quench.", "known_error": "It was about 4% under the measured density in 32 chalcogenide glasses and films.", "g_per_cm3": 6.28}, "thermal_conductivity": {"method": "Calculated by the harmonic theory of Allen and Feldman, in r²SCAN+rVV10 without spin, by our plane-wave PAW DFT code. That relaxed each cell's atoms again at its volume, to 0.003 eV/Å, and found its force constants by perturbation theory, at 420 eV and Γ. They were interpolated to 4×4×4 wavevectors. The long-ranged forces of the Born charges are left out in every cell, where the filled and empty levels at that k-point, which may be a defect's, lie within 0.5 eV, and the levels there are smeared by 0.05 eV. A mode's diffusivity sums its couplings to the others by the heat flux, and we gave that sum's delta function a Gaussian's standard deviation of 0.3 to 0.32 meV, which is four spacings of the lower half of the modes. The modes have Bose–Einstein statistics, and the structure is frozen at every temperature. Anharmonicity, the long free paths of sound waves, any electrons' heat and a film's interfaces are left out.", "known_error": "It usually reads low, and it failed its check on changes. For about 35 chalcogenide glasses and films at room temperature, it gave a median of about 0.75 of the measured value, and 0.6 to 1.15 for eight in ten. Most bulk selenides read about 0.7, as did Ge₂Sb₂Te₅, the best-measured film, while one laboratory's films and two Te-rich glasses mostly read high. It followed the changes among bulk Ge–Ga–Se glasses, but among like tellurides it did worse than assuming none. Other temperatures are unchecked, and many such glasses soften or crystallise below 600 K.", "numerical_tests": "In tests on about ten chalcogenide cells, another k-point moved the value at 300 K by up to 4%, and the recommended 500 eV by about 1% at most. Leaving out the Born charges' forces lowered it by 2 to 6%. VASP's force constants, with our own sum, gave 7% more in one cell. Twice the atoms moved GeSe₂'s by −1 ± 3%.", "at_300_k_w_per_m_k": 0.169, "its_standard_error_over_the_cells": 0.005, "by_cell_at_300_k_w_per_m_k": {"1": 0.185, "2": 0.175, "3": 0.165, "4": 0.15, "5": 0.174, "6": 0.161}, "thermal_diffusivity_at_300_k_mm2_per_s": 0.124, "by_temperature_w_per_m_k": {"100 K": 0.158, "150 K": 0.164, "200 K": 0.167, "250 K": 0.168, "300 K": 0.169, "400 K": 0.169, "500 K": 0.17, "600 K": 0.17}}, "minimum_thermal_conductivity": {"method": "Cahill and Pohl's formula, for comparison, with the speeds of sound from Voigt's averages of VASP's r²SCAN+rVV10 elastic constants. For those a learned potential proposed how the ions follow a strain.", "known_error": "It reads high. For about 35 chalcogenides, the value at 300 K was a median 1.3 times the measured one, and 1.1 to 2.1 for eight in ten. Such cells' Young's moduli average about 14% under the measured ones, so the speeds are probably a little low.", "longitudinal_and_transverse_speeds_km_per_s": [2.69, 1.46], "at_300_k_w_per_m_k": 0.32, "at_high_temperature_w_per_m_k": 0.33}, "thermodynamics": {"method": "Our harmonic sums over the same r²SCAN+rVV10 modes of our DFT code, at constant volume.", "known_error": "They weren't checked against measurements. They leave out anharmonicity, expansion, the glass transition and the configurational entropy.", "heat_capacity_j_per_g_k": {"100 K": 0.181, "150 K": 0.201, "200 K": 0.21, "250 K": 0.214, "300 K": 0.216, "400 K": 0.219, "500 K": 0.22, "600 K": 0.221}, "vibrational_entropy_at_300_k_j_per_k_and_mole_of_atoms": 47.7, "zero_point_energy_mev_per_atom": 19.1}, "vibrations": {"method": "Our sums over the same harmonic r²SCAN+rVV10 modes and Allen–Feldman diffusivities of our DFT code, with the cells pooled. A participation ratio is 1 where all atoms share a mode's energy equally.", "known_error": "They weren't checked against measurements. In four cells of various glasses, VASP's wavenumbers agreed within about 5 cm⁻¹ (root mean square). So small a cell describes the lowest band poorly, and overstates a localised mode's participation ratio.", "columns": ["per cent of the modes", "their mean diffusivity in mm²/s", "per cent of the conductivity at 300 K", "their mean participation ratio at Γ"], "by_wavenumber_per_cm": {"0 to 20": [2.6, 0.472, 10.0, 0.26], "20 to 40": [11.7, 0.264, 25.5, 0.44], "40 to 60": [16.0, 0.202, 26.7, 0.51], "60 to 80": [13.5, 0.156, 17.3, 0.47], "80 to 100": [9.1, 0.105, 7.8, 0.35], "100 to 120": [8.3, 0.066, 4.4, 0.25], "120 to 140": [9.7, 0.049, 3.8, 0.24], "140 to 160": [10.9, 0.035, 3.0, 0.2], "160 to 180": [7.0, 0.018, 1.0, 0.12], "180 to 200": [5.0, 0.008, 0.3, 0.06], "200 to 220": [3.8, 0.005, 0.2, 0.04], "220 to 240": [1.4, 0.001, 0.0, 0.03], "240 to 260": [0.7, 0.0, 0.0, 0.02], "260 to 280": [0.3, 0.0, 0.0, 0.02]}}, "run_times": ["r²SCAN+rVV10 relaxation, perturbation theory and Allen–Feldman sums in our DFT code, 6 runs (98 to 102 atoms): 3,536 to 4,594 s each on 16 vCPUs (AMD EPYC, Intel Xeon)."]}